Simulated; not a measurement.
{"formula": "LiNbO3", "space_group": "R3c", "property": "point defect", "of": {"defect": "Cl on O's site"}, "method": {"name": "r²SCAN supercell at one k-point, searched from several starting structures in PBEsol, relaxed in VASP, given its energies by single points in our DFT code, corrected for its size, and set against HSE06's band edges, with VASP's changes of energy in a larger supercell of 190 atoms", "program": "VASP 6.6.1 for the supercells' structures, with our DFT code for their energies, our DFT code for the band edges and the permittivity, and pydefect 0.10.1 for the correction", "known_error": "Twenty donors' levels were 0.15 eV from measured ones on average, but the seven deeper than 0.1 eV were 0.4 off and the worst 1.4; formation energies were 0.5 eV off for Schottky and Frenkel pairs, nearly all in halides, and a like calculation of neutral oxygen vacancies was 0.8 eV off; those tests had no larger supercell. All those tests but the oxygen vacancies' had VASP's energies for the supercells, and not our DFT code's. The cells weren't relaxed again in our DFT code, which would usually change the energies only slightly. A capture's relaxation and emission peak are more sensitive to that."}, "notes": ["Charges from +1 to −1 were calculated, in a supercell of 80 atoms whose images lie 10.3 Å apart. There, at one mean-value k-point, away from Γ, VASP relaxed twelve defect structures with PBEsol, and then, with r²SCAN, the best at each charge that the defect held. A relaxation stops, often at its first step in the second functional, once it is predicted to gain under 4 meV more in the first or 8 meV in the second, and that gain is counted. One that runs out of steps may have up to 50 meV left. The size correction (after Kumagai and Oba) uses a static permittivity of 24 to 39 by axis.", "Only the nearest neighbours are listed, so longer bonds may be left out. In such a compound of Nb, HSE06's gap may be too wide as well as too narrow, and the levels' depths err with it. The edges' error also passes into the formation energies of charged states, and of those with a shallow or localised carrier.", "The remaining notes are on the crystal's structure and ground state.", "In a wide-gap oxide of Ti, V, Nb, Ta, Mo or W, the gap in r²SCAN is typically 0 to 15% below the measured edge of absorption, by our tests."], "values": {"host_band_gap_eV": 5.03, "stable_charges": [1, 0], "further_charges_may_be_stable": true, "transition_levels": [{"charges": "+1/0", "above_valence_band_eV": 4.4, "below_conduction_band_eV": 0.63, "kind": "electron localised at the defect"}], "formation_energy_with_fermi_level_at_valence_band_top_eV": {"+1": -2.19, "0": 2.22}, "formation_energy_with_fermi_level_in_mid_gap_eV": 0.33, "growth_for_these_energies": {"favours_the_defect": "most", "chemical_potentials_from_elements_at_0_K_eV": {"Cl": -2.13, "O": -3.55}, "in_equilibrium_with": ["solid LiNb₃O₈ from the Materials Project", "solid LiCl from the Materials Project", "solid LiNbO₂ from the Materials Project"]}, "unpaired_electrons": {"+1": 0, "0": 1}}, "structure": {"cell": {"a": 5.137, "c": 13.885}, "sites": [["Li", "6a", 0, 0, 0], ["Nb", "6a", 0, 0, 0.2178], ["O", "18b", 0.0448, 0.3436, 0.2808]], "relaxed_in": "r²SCAN", "starting_structure": "a measured one from the Crystallography Open Database"}, "ground_state": {"method": "r²SCAN", "program": "our DFT code", "energy_above_hull_meV_per_atom": 0, "magnetic_order": "none"}, "notes_on_the_results": {"notes": ["Aligned by the mean electrostatic potential, HSE06's valence-band top lies 0.72 eV below r²SCAN's, and its conduction-band bottom 0.37 eV above r²SCAN's, whose gap is 3.94 eV with the supercell's settings. Unless it is said below, a deep level stays put while those edges move, so its depth changes by that edge's shift.", "The formation energies and levels are from single points in our DFT code with r²SCAN, at the same k-point, on the structures that VASP relaxed: the perfect cell's and the defect's at charges of +1 and 0, and also as the trapped electron distorts it. The elements' energies are our DFT code's too, as the chemical potentials are. The structures, the spins, the orbitals that decide which states count, the changes in the larger supercell and the relaxation that follows a capture are VASP's. So are r²SCAN's own gap and band edges above, and the energy by which the perfect crystal traps a carrier, which therefore compares only roughly with the energies here.", "With r²SCAN, VASP also relaxed the states that are stable or nearly so in a larger supercell, of 190 atoms whose images lie 13.7 Å apart, and corrected them likewise. That changed their energies by −0.04 eV at +1 and −0.07 eV at 0 with the electron trapped. The results include those changes, while the structures, the relaxation that follows a capture and any other state's energy are the first cell's. Counting from the valence-band top, the first cell alone gave (+1/0) at 4.44 eV.", "At the level (+1/0) the electron is localised on a single Nb (one with 1 Cl and 5 O neighbours). Its energy is taken from the orbital that it fills, in the distorted cell with that orbital empty, since r²SCAN would spread it out, and moves with the conduction-band bottom from r²SCAN to HSE06. It isn't known whether the defect can turn negative, since no starting structure put a second electron into the first one's distortion.", "At a charge of +1, it has 2 Li at 2.20 to 2.44 Å and 2 Nb at 2.42 to 2.48 Å, where O had 2 Nb at 1.88 to 2.14 Å and 2 Li at 2.05 to 2.24 Å, and lies 0.3 Å off the site. At a charge of 0 the defect has the localised electron. 61% of its orbital is on one Nb, with 13% in all on two more Nb nearby. The first Nb's 5 bonds to O, of 1.87 to 2.16 Å, lengthen by between 0.00 and 0.11 Å, and its bond to Cl, of 2.42 Å, shortens by 0.03 Å.", "No figures are given for its capture of a hole at a charge of 0, since this study doesn't settle them.", "By this method an electron also traps itself in the perfect crystal, by 0.37 eV, so no more than the rest of its depth binds it to the defect.", "Cl₂ and O₂ are taken as no richer than at 1000 K and 1 bar, and all else is at 0 K. With the Fermi level less than 2.19 eV above the valence-band top its energy is below zero, so it would form until it had pushed the Fermi level back."]}, "run_times": {"this_property": ["Our DFT code, r²SCAN single point, 5 runs: from 6 s (10 atoms, 108 k-points) to 96 s (80 atoms, 1 k-point, spin-polarised) on 4 vCPUs, summing to 3.1 min.", "Our DFT code, HSE06 single point with band energies (10 atoms, 4×4×4 k-mesh, bands at 5 k-points): 23 s on 16 vCPUs (AMD EPYC).", "Our DFT code, r²SCAN single point with band energies, 2 runs (10 atoms, 6×6×6 k-mesh): 8 s (bands at 4 k-points) and 19 s (bands at 18 k-points) on 4 vCPUs.", "Our DFT code, r²SCAN DFPT Γ-point phonons, permittivity and Born charges with their ground state (10 atoms, 108 k-points, 108-point k-mesh for the density and further k-points of its own for the field's response): 26 s on 4 vCPUs (AMD EPYC 9R45).", "pydefect, finite-size charge corrections, 18 runs: 2 to 4 s each on 4 vCPUs (AMD EPYC), summing to 45 s.", "Its runs, timed or not, include those on the perfect crystal, and any on an element, but not those behind its hull of competing phases."]}}